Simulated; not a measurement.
{"material": "AlN with Gd on 8.33% of the cation sites, as a (0001) film at +2% biaxial strain", "wanted": "its permittivity, stiffness and piezoelectric constants", "series": ["AlN with 4 X on cation sites, in a cell of 48 formula units, as a film at +2% strain: the element X changes", "AlN with 4 Gd on cation sites, in a cell of 48 formula units, as a film: the strain changes", "AlN with n Gd on cation sites, in a cell of 48 formula units, as a film at +2% strain: the number n changes"], "method": "Plane-wave PAW DFT in our DFT code, at 0 K, in a neutral periodic cell of 48 formula units, Al44Gd4N48, with a smooth cutoff centred at 570 eV (510 in HSE06). Structures were searched with the learned potential PET-MAD, and relaxed on the forces of r²SCAN+rVV10. The cations are in one fixed quasi-random arrangement. The film is a bulk cell with no surfaces, whose plane is held at this strain from the same composition's stress-free wurtzite phase (positive is tensile). Its height is free. The 4f shell of Gd is held in the core. Values in r²SCAN, PBEsol and LDA are each relaxed again in that functional, on its own lattice. Gaps are between the last filled and the first empty level on four k-points that include Γ, after a search for lower electronic states, and HSE06's are on the r²SCAN+rVV10 structures. Optical permittivities and Born charges are by perturbation theory, on k-points that our DFT code refines. The ions' harmonic response, the stiffness and the Berry phases are by finite differences on the k-point (¼, ¼, ¼).", "definitions": "Permittivities are relative and at fixed strain, stiffnesses are at fixed field, and piezoelectric constants are the proper ones. All are those of one domain, with no part from moving walls, hopping defects or a change of phase. Axis 3 is c, from a cation to the anion that it bonds along c, and the tensors are averaged about it. d33f = e33/C33 and e31f = e31 − e33·C13/C33 are a clamped film's, kt² = e33²/(e33² + ε₀·ε33·C33), and the sound speed is the longitudinal one at open circuit. Stiffnesses are the slopes of the stress in the strained state, and C13 is that of σ3. The effective polar frequency is that at which one vibration with all the Born charges' strength would give the ions' part of the permittivity. The shifts are means along axis 3, for a field or a strain along it, and linearity is tested only there. Coordinations are Hoppe's effective ones.", "known_errors": ["Mean errors of r²SCAN+rVV10 against measurements at room temperature, with marks that were set beforehand: undoped wurtzites' stiffness, 5% on 15 values (mark 10%); undoped wurtzites' piezoelectric constants, 17% on 6 values (mark 20%); undoped wurtzites' static permittivity, 8% on 5 values (mark 15%); AlScN's stiffness, 5% on 14 values (mark 10%) and 8% on 6 changes with doping (mark 50%); AlScN's piezoelectric constants e, 10% on 11 values (mark 20%) and 22% on 2 changes with doping (mark 50%); AlScN's piezoelectric constants d, 13% on 7 values (mark 30%); d33 in wurtzite alloys other than AlScN, 57% on 4 values (mark 30%), which misses; their gain in d33, 37% on 6 changes with doping (mark 50%); AlN alloys' coupling, 36% on 7 values (mark 30%) and 65% on 2 changes with doping (mark 50%), which misses; AlN alloys' sound speed, 6% on 5 values (mark 7%) and 20% on 3 changes with doping (mark 50%); AlN alloys' static permittivity, 19% on 8 values (mark 20%); wurtzites' optical permittivity, 12% on 11 values (mark 10%) and 37% on 5 changes with doping (mark 50%), which misses.", "For AlN and its alloys alone, the sizes were off by these amounts: static permittivity −35 to +15% (9 values); constants e −13 to +24% (14 values); constants d −22 to +28% (9 values); coupling −4 to +94% (7 values); stiffness −16 to +14% (19 values); optical permittivity −6 to −3% (3 values).", "Most alloys' measured values are films' or resonators', and laboratories differ by up to about half, so that error may not all be the method's. Strained films, GaN's piezoelectric constants and hosts other than AlN, GaN and ZnO weren't checked against measurements.", "Against denser k-meshes, in three alloys, the semilocal permittivities, stiffnesses and e33 moved by 0.2% at most, and the shears' e by under 2%.", "In 8 polar cells VASP, along our DFT code's patterns of shifts, differed on average by 12.6% in the ions' part of ε33, 1.2% in e33 and 0.3% in C33.", "In 12 nitride alloys, the standard deviation between two or three quasi-random arrangements was 0 to 8% in e33, 1 to 12% in d33f and 0 to 5% in ε33."], "phases": {"wurtzite": {"static_permittivity_33": {"r²SCAN+rVV10": 10.82, "r²SCAN": 10.83, "PBEsol": 11.64, "LDA": 11.35}, "static_permittivity_11": {"r²SCAN+rVV10": 8.94, "r²SCAN": 8.98, "PBEsol": 9.46, "LDA": 9.24}, "optical_permittivity_33": {"r²SCAN+rVV10": 4.7, "r²SCAN": 4.68, "PBEsol": 5.15, "LDA": 5.04}, "optical_permittivity_11": {"r²SCAN+rVV10": 4.57, "r²SCAN": 4.55, "PBEsol": 4.97, "LDA": 4.88}, "e33_C_per_m2": {"r²SCAN+rVV10": 2.02, "r²SCAN": 1.97, "PBEsol": 2.16, "LDA": 2.23}, "e31_C_per_m2": {"r²SCAN+rVV10": -0.53, "r²SCAN": -0.5, "PBEsol": -0.58, "LDA": -0.61}, "e15_C_per_m2": {"r²SCAN+rVV10": -0.2, "r²SCAN": -0.19, "PBEsol": -0.22, "LDA": -0.24}, "d33f_pm_per_V": {"r²SCAN+rVV10": 6.99, "r²SCAN": 6.79, "PBEsol": 8.27, "LDA": 8.17}, "e31f_C_per_m2": {"r²SCAN+rVV10": -1.3, "r²SCAN": -1.23, "PBEsol": -1.48, "LDA": -1.55}, "thickness_coupling_kt2_percent": {"r²SCAN+rVV10": 12.9, "r²SCAN": 12.2, "PBEsol": 14.8, "LDA": 15.4}, "C33_GPa": {"r²SCAN+rVV10": 289, "r²SCAN": 290, "PBEsol": 261, "LDA": 273}, "C11_GPa": {"r²SCAN+rVV10": 325, "r²SCAN": 324, "PBEsol": 304, "LDA": 319}, "C12_GPa": {"r²SCAN+rVV10": 115, "r²SCAN": 112, "PBEsol": 113, "LDA": 120}, "C13_GPa": {"r²SCAN+rVV10": 109, "r²SCAN": 107, "PBEsol": 109, "LDA": 115}, "C44_GPa": {"r²SCAN+rVV10": 115, "r²SCAN": 115, "PBEsol": 106, "LDA": 111}, "sound_speed_along_c_km_per_s": {"r²SCAN+rVV10": 9.31, "r²SCAN": 9.3, "PBEsol": 8.96, "LDA": 9.09}, "gap_eV": {"r²SCAN+rVV10": 3.93, "r²SCAN": 3.94, "PBEsol": 3.26, "LDA": 3.49, "HSE06": 4.68}, "lattice_constants_A": {"r²SCAN+rVV10": [3.232, 4.964], "r²SCAN": [3.236, 4.973], "PBEsol": [3.24, 4.962], "LDA": [3.214, 4.921]}, "what_explains_them_in_r²SCAN+rVV10": {"c_over_a": 1.536, "mean_u": 0.3903, "least_and_most_buckling_of_a_column_A": [0.35, 0.61], "volume_per_cation_site_A3": 22.46, "density_g_per_cm3": 3.834, "by_element": {"Al": {"coordination": 4.0, "bond_A": 1.918, "bader_charge_e": 2.49, "born_charge_11_33_e": [2.57, 2.74], "shift_against_N_pm_per_MV_per_cm": 0.25, "shift_against_N_pm_per_percent_of_strain": 1.09}, "Gd": {"coordination": 4.2, "bond_A": 2.246, "bader_charge_e": 1.89, "born_charge_11_33_e": [3.15, 3.43], "shift_against_N_pm_per_MV_per_cm": 0.39, "shift_against_N_pm_per_percent_of_strain": 2.23}, "N": {"coordination": 3.8, "bond_A": 1.925, "bader_charge_e": -2.44, "born_charge_11_33_e": [-2.62, -2.79]}}, "mean_stress_in_the_plane_GPa": 7.7, "effective_polar_frequency_11_33_per_cm": [601, 542], "ions'_part_of_the_permittivity_33": {"linear": 6.11, "between fields of ±1 MV/cm": 6.1}, "with_the_ions_clamped": {"e33_C_per_m2": -0.37, "C33_GPa": 406}, "ions'_part_of_e33_C_per_m2": {"linear": 2.39, "between strains of ±0.5%": 2.4}}}}, "changes": {"from": "AlN with Gd on 8.33% of the cation sites, as a (0001) film at 0% biaxial strain", "the wurtzite phase's static permittivity along c": {"r²SCAN+rVV10": 0.52, "r²SCAN": 0.5, "PBEsol": 0.64, "LDA": 0.62, "methods_agree_on_the_sign": "yes"}, "the wurtzite phase's e33, in C/m²": {"r²SCAN+rVV10": 0.41, "r²SCAN": 0.41, "PBEsol": 0.45, "LDA": 0.46, "methods_agree_on_the_sign": "yes"}, "the wurtzite phase's d33 with its plane clamped, in pm/V": {"r²SCAN+rVV10": 2.17, "r²SCAN": 2.1, "PBEsol": 2.71, "LDA": 2.65, "methods_agree_on_the_sign": "yes"}, "the wurtzite phase's thickness coupling kt², in %": {"r²SCAN+rVV10": 5.0, "r²SCAN": 4.8, "PBEsol": 5.9, "LDA": 6.1, "methods_agree_on_the_sign": "yes"}, "the wurtzite phase's C33, in GPa": {"r²SCAN+rVV10": -45, "r²SCAN": -44, "PBEsol": -46, "LDA": -48, "methods_agree_on_the_sign": "yes"}}, "r²SCAN+rVV10_structure_of_the_wurtzite_phase": {"cell_A": [[9.696, 0.0, 0.0], [0.0, 11.196, 0.0], [0.0, 0.0, 9.929]], "fractional_positions": {"Al": "0.9985 0.0030 0.0003; 0.1643 0.2505 0.9989; 0.0013 0.1665 0.2511; 0.1544 0.4138 0.2453; 0.9927 0.9991 0.5014; 0.1589 0.2527 0.5004; 0.9996 0.1671 0.7496; 0.1606 0.4193 0.7560; 0.9977 0.5010 0.0003; 0.1636 0.7495 0.0010; 0.0036 0.6680 0.2510; 0.1563 0.9156 0.2444; 0.9920 0.4974 0.5019; 0.1573 0.7552 0.5013; 0.0010 0.6655 0.7502; 0.1617 0.9164 0.7586; 0.3318 0.0005 0.0029; 0.5010 0.2458 0.0072; 0.3290 0.1741 0.2461; 0.5099 0.4053 0.2483; 0.5077 0.2428 0.4942; 0.3309 0.1595 0.7560; 0.3308 0.5020 0.0107; 0.4940 0.7539 0.9933; 0.3274 0.6830 0.2476; 0.5033 0.9205 0.2439; 0.5071 0.7548 0.5087; 0.3253 0.6722 0.7543; 0.5010 0.9177 0.7573; 0.6696 0.0005 0.9995; 0.8346 0.2485 0.0002; 0.6715 0.1623 0.2499; 0.8370 0.4089 0.2515; 0.6760 0.9960 0.5001; 0.8336 0.2479 0.5000; 0.6687 0.1576 0.7491; 0.8401 0.4154 0.7522; 0.6704 0.4934 0.0022; 0.8417 0.7547 0.9964; 0.8402 0.9213 0.2502; 0.6810 0.4988 0.5055; 0.8360 0.7508 0.5075; 0.6735 0.6701 0.7528; 0.8364 0.9175 0.7516", "Gd": "0.3326 0.9991 0.4880; 0.4991 0.4108 0.7445; 0.3286 0.5041 0.4754; 0.6664 0.6695 0.2410", "N": "0.9995 0.0062 0.1907; 0.1627 0.2510 0.1890; 0.9984 0.1630 0.4453; 0.1348 0.4063 0.4332; 0.0003 0.0017 0.6953; 0.1676 0.2510 0.6964; 0.9999 0.1673 0.9415; 0.1653 0.4176 0.9503; 0.9948 0.5025 0.1913; 0.1621 0.7506 0.1907; 0.9978 0.6626 0.4460; 0.1364 0.9089 0.4332; 0.9996 0.4992 0.6953; 0.1618 0.7548 0.6953; 0.0012 0.6653 0.9413; 0.1636 0.9166 0.9513; 0.3296 0.0039 0.2034; 0.5026 0.2416 0.1967; 0.3299 0.1952 0.4340; 0.5297 0.4055 0.4473; 0.3289 0.9942 0.7161; 0.4990 0.2173 0.6835; 0.3327 0.1678 0.9490; 0.4965 0.4148 0.9698; 0.3325 0.5028 0.2107; 0.4765 0.7656 0.1791; 0.3334 0.7028 0.4385; 0.5297 0.9071 0.4333; 0.3090 0.5132 0.7015; 0.4993 0.7508 0.7034; 0.3295 0.6671 0.9465; 0.5014 0.9209 0.9474; 0.6715 0.9993 0.1903; 0.8368 0.2456 0.1935; 0.6728 0.1596 0.4417; 0.8349 0.4126 0.4437; 0.6700 0.9938 0.6944; 0.8318 0.2487 0.6936; 0.6672 0.1668 0.9431; 0.8358 0.4135 0.9435; 0.6728 0.4760 0.1895; 0.8593 0.7643 0.1855; 0.6694 0.6650 0.4678; 0.8351 0.9139 0.4441; 0.6914 0.5097 0.6960; 0.8385 0.7536 0.6998; 0.6684 0.6668 0.9534; 0.8349 0.9196 0.9421"}}, "run_times": ["one phase's search with PET-MAD, and its r²SCAN+rVV10 relaxations in our DFT code (96 atoms): 149 s on 4 vCPUs (AMD EPYC).", "one phase's search with PET-MAD, and its r²SCAN+rVV10 relaxations in our DFT code (96 atoms): 120 s on 8 vCPUs (AMD EPYC).", "one phase's r²SCAN+rVV10 relaxations in our DFT code as a clamped film, with starts and steps from PET-MAD (96 atoms): 107 s on 8 vCPUs (AMD EPYC).", "r²SCAN+rVV10 relaxations and responses to fields and strains, for 1 phase, in our DFT code (96 atoms): 503 s on 16 vCPUs (AMD EPYC).", "the phases relaxed again in r²SCAN, in our DFT code, with steps from PET-MAD (96 atoms): 72 s on 8 vCPUs (AMD EPYC).", "r²SCAN relaxations and responses to fields and strains, for 1 phase, in our DFT code (96 atoms): 254 s on 16 vCPUs (AMD EPYC).", "the phases relaxed again in PBEsol, in our DFT code, with steps from PET-MAD (96 atoms): 59 s on 8 vCPUs (AMD EPYC).", "PBEsol relaxations and responses to fields and strains, for 1 phase, in our DFT code (96 atoms): 210 s on 16 vCPUs (AMD EPYC).", "the phases relaxed again in LDA, in our DFT code, with steps from PET-MAD (96 atoms): 50 s on 8 vCPUs (AMD EPYC).", "LDA relaxations and responses to fields and strains, for 1 phase, in our DFT code (96 atoms): 174 s on 16 vCPUs (AMD EPYC).", "HSE06 single points in our DFT code, with a search for lower electronic states (96 atoms): 10 s on one H200."]}